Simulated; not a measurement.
{"material": "amorphous Si₆₀Al₂₅B₁₅ oxynitride with 42% N", "family": "silicate glasses and oxynitrides", "design": {"base": "Si", "second": "Al", "second_percent": 25, "third": "B", "third_percent": 15, "fourth": null, "fourth_percent": 0, "nitrogen": 42}, "nominal_atomic_percent": {"Al": 10.05, "B": 6.03, "N": 25.12, "O": 34.68, "Si": 24.12}, "method": "One cell of this glass, which learned potentials quenched from the melt and DFT then relaxed. One cell's values scatter about the glass's. Springs kept the hot anions from pairing. So fast a quench leaves more disorder than a real glass has, and the composition may really crystallise or unmix. VASP then calculated the cells in r²SCAN+rVV10 at one k-point, without spin. A learned potential proposes how the ions follow a strain or a field, and directions in which it slides are pinned. That can leave one cell's modulus a fifth too high. The moduli are Voigt's averages, an upper bound. Neighbours are counted within 1.32 times the cation's usual distance to its three nearest anions, and their means are over the cations. The mean bond length averages each kind of bond's median. The formation energy is from the elements' crystals and molecules, with no correction. The electrons' responses are plain r²SCAN's. The spectrum is of independent electrons on a finer mesh, with the empty bands raised by HSE06's shift. Tauc's line is fitted where α is 30,000 to 200,000 per cm, and no gap is given where it ends well below the cells' lowest transitions. The index is at 633 nm, from ε∞ in a finite field, with that spectrum's dispersion.", "check_against_measurements": {"summary": "Against measurements on dense films and bulk glasses of oxides and oxynitrides, this method's mean error, and its root-mean-square error in a change, were: density 1% low and 5% (45 cases); Young's modulus 18% low and 21% (29 cases); index 1% high and 3% (34 cases); dielectric constant κ 3% low and 37% (76 cases); Tauc gap 13% low and 23% (31 cases, and 1 with no value). Over amorphous materials of all sorts, they were 1% high and 2% for 50 bond lengths, and 1% high and 13% for 53 coordination numbers. No formation energy or thermal conductivity was compared.", "properties": {"density": {"bar": "met", "least_change_taken_as_resolved": "12%"}, "Young's modulus": {"bar": "missed, with an error in a change of 21% (23% among films), against a bar of 11% and 64% for predicting no change", "least_change_taken_as_resolved": "26%"}, "refractive index": {"bar": "missed, with an error in a change of 4.1% among films, against a bar of 3.5% and 19% for predicting no change", "least_change_taken_as_resolved": "7%"}, "dielectric constant κ": {"bar": "missed, with an error in a change of 37% (45% among films), against a bar of 15% and 90% for predicting no change", "least_change_taken_as_resolved": "45%"}, "Tauc gap": {"bar": "missed, with an error in a change of 23%, against a bar of 9% and 39% for predicting no change", "least_change_taken_as_resolved": "26%"}, "mean bond length": {"bar": "missed, with an error in a change of 2.7% among films, against a bar of 2% and 22% for predicting no change", "least_change_taken_as_resolved": "4%"}, "mean coordination number": {"bar": "missed, with an error in a change of 13% (15% among films), against a bar of 10% and 69% for predicting no change", "least_change_taken_as_resolved": "17%"}}}, "caution": "Some of these results are doubtful; see the notes after them.", "atoms_in_the_cell": {"Al": 10, "B": 6, "N": 24, "O": 34, "Si": 23}, "density_g_per_cm3": 2.788, "youngs_modulus_gpa": 154.639, "mean_coordination": 3.897, "mean_bond_length_angstrom": 1.695, "formation_energy_ev_per_atom": -2.133, "static_dielectric_constant": 6.526, "refractive_index": 1.76, "tauc_gap_ev": 5.189, "bulk_modulus_gpa": 108.427, "shear_modulus_gpa": 61.253, "electronic_dielectric_constant": 3.038, "hse06_gap_between_levels_at_gamma_ev": 4.965, "failures": [], "structure_from_the_learned_potential": {"cubic_cell_side_angstrom": 10.367, "positions_angstrom": {"Al": [[6.332, 4.366, 3.951], [9.324, 3.133, 2.627], [7.268, 7.392, 9.747], [6.573, 9.041, 5.432], [8.672, 6.934, 6.853], [4.434, 0.581, 2.073], [7.382, 5.089, 1.413], [0.857, 1.468, 8.93], [9.196, 5.78, 4.087], [9.652, 8.719, 4.993]], "B": [[2.724, 0.405, 0.465], [3.112, 7.217, 8.941], [0.193, 7.905, 2.506], [2.549, 5.245, 0.1], [5.63, 2.987, 1.188], [7.228, 1.398, 2.309]], "N": [[9.005, 4.207, 1.132], [2.632, 8.041, 7.838], [7.82, 2.209, 3.351], [7.457, 1.375, 9.532], [2.78, 1.142, 1.627], [4.26, 7.658, 9.781], [1.435, 1.655, 7.226], [5.322, 5.265, 7.536], [2.818, 5.755, 9.099], [1.557, 0.183, 10.012], [6.687, 0.601, 5.521], [6.348, 5.76, 10.203], [7.517, 3.654, 8.564], [0.075, 9.222, 1.901], [9.013, 10.155, 4.09], [7.941, 0.361, 1.648], [5.241, 3.024, 10.248], [3.394, 5.751, 1.169], [2.896, 9.486, 5.892], [10.353, 1.62, 2.284], [5.457, 5.916, 4.503], [6.614, 9.088, 9.985], [5.268, 7.979, 6.391], [3.862, 1.701, 5.675]], "O": [[8.162, 8.339, 5.916], [9.328, 9.855, 9.944], [9.867, 7.599, 7.933], [10.281, 4.352, 3.711], [10.145, 2.84, 9.571], [3.198, 3.478, 7.726], [5.573, 2.054, 7.611], [8.87, 5.68, 5.742], [1.254, 7.13, 2.146], [3.358, 5.868, 6.358], [1.495, 4.411, 0.46], [8.808, 7.209, 0.112], [1.78, 3.613, 5.55], [9.342, 1.852, 5.598], [0.708, 7.719, 5.498], [7.767, 5.232, 3.2], [1.801, 0.772, 4.12], [2.309, 5.543, 3.822], [5.859, 1.65, 1.873], [6.257, 8.495, 3.803], [4.119, 10.189, 0.36], [9.518, 1.252, 8.021], [7.519, 6.528, 8.151], [5.983, 4.006, 2.071], [4.316, 10.363, 3.659], [4.601, 9.867, 8.188], [5.781, 6.853, 1.872], [0.869, 7.927, 10.048], [3.738, 7.592, 3.128], [2.099, 3.141, 3.016], [9.651, 7.44, 3.461], [6.047, 3.239, 5.226], [0.217, 9.822, 6.433], [10.183, 5.43, 9.264]], "Si": [[10.359, 1.076, 6.579], [3.973, 8.851, 7.049], [7.792, 10.297, 10.352], [10.273, 4.311, 0.054], [3.61, 5.026, 7.746], [1.604, 1.633, 2.722], [10.033, 7.032, 9.41], [9.463, 0.148, 2.519], [4.863, 6.433, 0.551], [5.339, 7.258, 3.433], [5.585, 1.887, 5.979], [1.541, 8.623, 6.531], [2.631, 2.586, 6.496], [4.955, 9.224, 9.627], [8.632, 2.401, 8.869], [0.411, 9.398, 0.217], [8.122, 1.121, 4.701], [2.676, 6.495, 2.585], [6.664, 5.147, 8.546], [1.536, 4.183, 4.087], [4.96, 6.291, 6.095], [3.236, 0.357, 4.8], [6.193, 2.452, 9.029]]}}, "structure_relaxed_by_dft": {"cubic_cell_side_angstrom": 10.348, "positions_angstrom": {"Al": [[6.322, 4.344, 3.94], [9.302, 3.141, 2.624], [7.271, 7.374, 9.726], [6.564, 9.025, 5.426], [8.672, 6.92, 6.844], [4.428, 0.567, 2.062], [7.354, 5.101, 1.423], [0.852, 1.462, 8.915], [9.182, 5.771, 4.087], [9.631, 8.708, 4.975]], "B": [[2.723, 0.414, 0.46], [3.087, 7.21, 8.94], [0.2, 7.892, 2.5], [2.544, 5.226, 0.104], [5.595, 2.992, 1.186], [7.209, 1.401, 2.305]], "N": [[8.974, 4.206, 1.126], [2.61, 8.04, 7.835], [7.797, 2.219, 3.345], [7.44, 1.376, 9.531], [2.783, 1.163, 1.611], [4.247, 7.645, 9.775], [1.426, 1.645, 7.209], [5.301, 5.267, 7.526], [2.797, 5.746, 9.086], [1.568, 0.175, 9.985], [6.67, 0.6, 5.512], [6.338, 5.742, 10.174], [7.496, 3.643, 8.534], [0.089, 9.209, 1.9], [8.998, 10.144, 4.078], [7.92, 0.36, 1.654], [5.213, 3.032, 10.225], [3.396, 5.732, 1.17], [2.882, 9.461, 5.872], [10.336, 1.633, 2.266], [5.451, 5.901, 4.495], [6.612, 9.062, 9.962], [5.251, 7.971, 6.373], [3.848, 1.697, 5.657]], "O": [[8.15, 8.319, 5.91], [9.324, 9.847, 9.932], [9.87, 7.59, 7.918], [10.267, 4.351, 3.703], [10.126, 2.825, 9.557], [3.195, 3.466, 7.72], [5.556, 2.037, 7.599], [8.859, 5.654, 5.743], [1.261, 7.113, 2.142], [3.337, 5.865, 6.345], [1.489, 4.386, 0.464], [8.809, 7.194, 0.117], [1.767, 3.613, 5.552], [9.326, 1.863, 5.58], [0.699, 7.698, 5.477], [7.758, 5.214, 3.208], [1.791, 0.773, 4.099], [2.318, 5.548, 3.831], [5.836, 1.647, 1.859], [6.276, 8.478, 3.79], [4.134, 10.163, 0.377], [9.486, 1.248, 8.001], [7.517, 6.513, 8.132], [5.958, 4.008, 2.075], [4.316, 10.333, 3.649], [4.583, 9.854, 8.182], [5.806, 6.81, 1.871], [0.889, 7.897, 10.039], [3.754, 7.59, 3.103], [2.116, 3.151, 3.018], [9.625, 7.424, 3.447], [6.039, 3.243, 5.234], [0.203, 9.8, 6.415], [10.168, 5.406, 9.233]], "Si": [[10.333, 1.076, 6.564], [3.955, 8.838, 7.041], [7.779, 10.275, 10.341], [10.249, 4.298, 0.057], [3.587, 5.021, 7.735], [1.607, 1.648, 2.706], [10.034, 7.009, 9.394], [9.454, 0.158, 2.508], [4.863, 6.417, 0.545], [5.35, 7.242, 3.426], [5.567, 1.883, 5.97], [1.531, 8.6, 6.522], [2.623, 2.579, 6.49], [4.951, 9.202, 9.616], [8.607, 2.396, 8.854], [0.426, 9.375, 0.217], [8.103, 1.126, 4.691], [2.685, 6.484, 2.58], [6.649, 5.134, 8.52], [1.539, 4.187, 4.086], [4.943, 6.283, 6.08], [3.226, 0.351, 4.779], [6.168, 2.444, 9.017]]}}, "notes_on_the_results": {"known_limit": "Over the 6 cells of amorphous Si₆₀Al₂₅B₁₅ oxynitride with 42% N, 3 of the 36 B atoms have only two neighbours. The learned potential's fast quench often leaves such atoms, so boron's coordination here, and the properties that depend on it, needn't be a real glass's."}, "run_times": ["melt and quench on the learned potential PET-MAD-S 1.6, 6 runs (97 to 102 atoms): 4,579 to 5,098 s each on 4 vCPUs (AMD EPYC).", "r²SCAN+rVV10 relaxation in VASP, 6 runs (97 to 102 atoms): 163 to 452 s each on 16 vCPUs (AMD EPYC, Intel Xeon).", "r²SCAN response to a field in VASP, 4 runs (97 to 102 atoms): 535 to 1,234 s each on 16 vCPUs (AMD EPYC, Intel Xeon).", "r²SCAN+rVV10 force constants in VASP, 4 runs (97 to 102 atoms): 358 to 825 s each on 16 vCPUs (AMD EPYC, Intel Xeon).", "r²SCAN+rVV10 elastic constants in VASP, 6 runs (97 to 102 atoms): 483 to 1,062 s each on 16 vCPUs (AMD EPYC, Intel Xeon).", "HSE06 levels in VASP, 4 runs (97 to 102 atoms): 78 to 110 s each on 16 vCPUs (AMD EPYC, Intel Xeon).", "r²SCAN optical spectrum in VASP, 4 runs (97 to 102 atoms): 280 to 363 s each on 16 vCPUs (AMD EPYC, Intel Xeon)."]}